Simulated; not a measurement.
{"formula": "Zr2AlAs", "space_group": "Amm2", "property": "optical response and colour of a metal", "method": {"name": "r²SCAN", "program": "dft", "known_error": "In our tests on 21 metals, its reflectance near 633 nm missed the measured one by 4 percentage points in the median, but by 19 to 28 in copper, TiN and AuAl₂, and in an earlier test by 38 in VN."}, "notes": ["The spectrum is that of independent particles, without local fields or spin–orbit coupling. The free electrons' damping isn't calculated, but taken as 0.1 eV. The transitions between bands are smeared by 0.1 eV, and their lifetimes, which would smooth peaks and dips, are left out.", "A reflectance is a flat surface's at normal incidence, and the colour is that of its mirror reflection in daylight. They and ε are means over polarisations. The film is free-standing and has that mean ε, and the sunlight is AM1.5G. The sphere is far smaller than the wavelength, and a value for a range is a mean over photon energy.", "The lowest plasmon is taken as the first energy at which ε₁ rises through zero with an ε₂ under 2, or under 5 if that zero is sharp. The strongest peak of energy loss can lie far higher. Over 8 eV ε₁ often grazes zero, so the plasmon can be many eV wide, and another zero could have counted. Its energy hasn't been tested against measurement."], "structure": {"cell": {"a": 3.893, "b": 3.798, "c": 10.214}, "sites": [["Zr", "2a", 0, 0, 0], ["Zr", "2b", 0.5, 0, 0.2941], ["Al", "2a", 0, 0, 0.7327], ["As", "2b", 0.5, 0, 0.5692]], "relaxed_in": "r²SCAN", "starting_structure": "a calculated one from the Alexandria database"}, "values": {"unscreened_plasma_energy_of_free_electrons_eV": 2.91, "polarisation_of_plasmon_and_onset": "none, as they are those of the mean ε", "lowest_plasmon_eV": 17.68, "interband_onset_eV": null, "reflectance_percent": {"450 nm": 43, "550 nm": 47, "633 nm": 47, "650 nm": 48}, "permittivity_at_633_nm": {"ε1": 3.2, "ε2": 17}, "interband_ε2": {"0.5 eV": 72, "0.75 eV": 46, "1 eV": 35, "1.25 eV": 25, "1.5 eV": 22, "2 eV": 16, "3 eV": 12, "5 eV": 10}, "colour_CIELAB": {"L*": 74, "a*": 0, "b*": 4, "C*": 4}, "sunlight_absorbed_by_an_opaque_piece_percent": 47, "daylight_through_a_10_nm_film_percent": 29, "width_of_hyperbolic_range_eV": 0.0, "absorption_of_a_small_sphere_in_water_um2_per_um3": {"400 to 700 nm": 15, "700 to 1350 nm": 6.0}, "mean_interband_ε2_from_800_to_2500_nm": 37}, "ground_state": {"method": "r²SCAN", "program": "dft", "energy_above_hull_meV_per_atom": 93, "magnetic_order": "none"}, "notes_on_the_results": {"notes": ["The mean ε₁ first rises through zero at 0.30 eV, but with an ε₂ of 91 that is too damped to count as a plasmon. The lowest zero that is sharp, or has little loss, is the plasmon at 17.68 eV.", "Up to 8 eV, the mean ε₂ of the transitions between bands has local peaks of 78 at 0.4 eV and 12 at 6.0 eV. It is already over 1 at 0.3 eV, the lowest energy that is looked at, so no onset is given. A clear window, in which it stays under 1 just above the plasmon, is looked for only where the plasmon lies under 5 eV.", "At 633 nm, depending on the polarisation, it reflects 45% along a, 45% along b and 52% along c, a contrast of 7 points.", "The absorption of a small sphere of it in water has no strong, clear peak between 0.5 and 5 eV, but rises to 48 μm² per μm³ by 5 eV. The sphere's plasmon needs ε₁ near −3.5 and a small ε₂.", "From 4.51 eV to 6.40 eV, ε₁ is negative for one polarisation and positive for another, and that is the widest of several such stretches. But to count as hyperbolic it has to be larger in size than ε₂ in both, and no such range is 0.05 eV wide. Within that stretch it comes nearest at 5.84 eV, where ε is −1.6 + 11i along a, −0.22 + 11i along b and 1.8 + 12i along c."]}, "run_times": {"this_property": ["r²SCAN single point with independent-particle optics (4 atoms, 864 k-points, 432-point k-mesh for the optics, 55 bands, k·p interpolation between the k-points): 40 s on 4 vCPUs (AMD EPYC)."]}}